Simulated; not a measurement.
{"material": "amorphous Sb₁₇Te₈₃", "nominal_atomic_percent": {"Sb": 17.0, "Te": 83.0}, "how_its_cells_were_made": "A learned potential (a NEP) cooled 6 melts of about 100 atoms (starting temperature 1200 K) at 0.7 to 6.3 K/ps, under 0.3 GPa, and another, PET-MAD, annealed them. VASP, in r²SCAN+rVV10 without spin, then relaxed each glass's atoms and volume at 0 K. The melts were cooled under a load, which was chosen to bring six trial glasses near their measured densities. So fast a quench leaves more disorder than a real glass has, and the composition may really crystallise or unmix.", "remarks": ["Some of these results are doubtful; see the notes after them."], "cell": "Number 2 of 5. One cell's values scatter about the glass's.", "atoms_in_the_cell": {"Sb": 16, "Te": 81}, "structure": {"method": "A learned potential's quench, last relaxed in r²SCAN+rVV10 by our DFT code.", "cubic_cell_side_angstrom": 15.262, "positions_angstrom": {"Sb": [[6.73, 1.08, 10.98], [13.4, 13.13, 1.26], [5.65, 6.93, 2.84], [1.52, 9.87, 12.68], [4.7, 5.93, 7.72], [8.38, 6.96, 8.87], [0.7, 5.25, 6.16], [2.57, 2.96, 3.81], [6.91, 9.78, 6.46], [10.46, 14.43, 12.95], [3.03, 9.3, 4.64], [0.28, 5.54, 14.89], [1.14, 7.86, 9.27], [12.17, 7.57, 0.79], [10.38, 7.17, 4.61], [11.77, 1.3, 0.71]], "Te": [[3.64, 11.02, 11.18], [0.77, 10.08, 1.75], [6.22, 2.27, 2.65], [3.17, 1.17, 14.76], [4.14, 9.77, 7.19], [14.66, 8.36, 14.86], [10.21, 14.09, 5.07], [13.65, 15.26, 6.88], [0.76, 2.01, 8.95], [10.53, 9.49, 6.26], [9.69, 3.15, 10.69], [3.93, 0.42, 3.87], [4.47, 12.95, 7.75], [13.94, 7.09, 10.33], [11.04, 7.71, 8.37], [3.67, 6.35, 4.81], [7.36, 9.62, 9.37], [14.77, 10.01, 10.61], [1.84, 12.06, 3.7], [10.34, 2.51, 2.96], [7.07, 13.07, 6.82], [8.28, 0.07, 3.28], [0.15, 1.73, 2.96], [13.51, 11.76, 14.03], [1.92, 0.99, 6.68], [2.45, 14.48, 12.8], [11.43, 11.42, 10.49], [10.72, 13.96, 1.0], [9.57, 6.39, 13.92], [4.01, 3.68, 1.42], [1.35, 12.65, 14.55], [6.4, 9.62, 13.49], [10.61, 5.68, 11.41], [6.58, 2.79, 13.31], [9.98, 11.12, 3.34], [9.03, 12.74, 9.81], [12.75, 11.07, 3.11], [9.19, 8.51, 2.42], [3.21, 9.75, 0.37], [12.97, 2.41, 12.59], [5.65, 9.67, 3.4], [4.33, 4.18, 12.51], [0.88, 5.68, 2.45], [2.06, 4.99, 8.72], [13.9, 10.87, 7.0], [2.4, 7.16, 12.01], [4.53, 0.55, 7.84], [5.92, 5.38, 10.5], [2.5, 14.14, 1.8], [10.29, 15.22, 10.13], [13.05, 7.25, 3.53], [13.92, 4.24, 3.35], [6.61, 13.09, 3.95], [13.39, 4.31, 9.54], [6.89, 7.04, 14.33], [4.74, 8.32, 10.78], [9.8, 1.76, 13.97], [7.32, 6.9, 6.21], [5.51, 3.71, 6.07], [9.67, 3.79, 7.98], [3.94, 1.62, 10.38], [12.09, 13.05, 7.39], [10.64, 9.37, 12.12], [8.34, 4.12, 1.84], [0.35, 3.03, 12.22], [14.52, 15.0, 9.72], [6.22, 15.1, 15.05], [13.31, 14.85, 13.18], [13.37, 4.35, 6.78], [6.92, 13.96, 12.56], [0.55, 2.28, 14.98], [7.74, 11.27, 0.09], [1.39, 13.11, 9.76], [12.5, 0.04, 4.08], [7.43, 2.21, 7.42], [3.61, 7.03, 0.78], [0.39, 8.06, 6.32], [5.44, 12.68, 0.98], [12.8, 4.94, 15.0], [0.95, 12.31, 7.11], [10.94, 10.6, 14.57]]}}, "density": {"method": "The volume that VASP's r²SCAN+rVV10 gave after the learned potential's quench.", "known_error": "It was about 4% under the measured density in 32 chalcogenide glasses and films.", "g_per_cm3": 5.74}, "thermal_conductivity": {"method": "Calculated by the harmonic theory of Allen and Feldman, in r²SCAN+rVV10 without spin, by our plane-wave PAW DFT code. That relaxed the cell's atoms again at its volume, to 0.003 eV/Å, and found its force constants by perturbation theory, at 300 eV and Γ. They were interpolated to 4×4×4 wavevectors. The long-ranged forces of the Born charges are left out in this cell, and the levels there are smeared by 0.05 eV. A mode's diffusivity sums its couplings to the others by the heat flux, and we gave that sum's delta function a Gaussian's standard deviation of 0.26 meV, which is four spacings of the lower half of the modes. The modes have Bose–Einstein statistics, and the structure is frozen at every temperature. Anharmonicity, the long free paths of sound waves, any electrons' heat and a film's interfaces are left out.", "known_error": "It usually reads low, and it failed its check on changes. For about 35 chalcogenide glasses and films at room temperature, it gave a median of about 0.75 of the measured value, and 0.6 to 1.15 for eight in ten. Most bulk selenides read about 0.7, as did Ge₂Sb₂Te₅, the best-measured film, while one laboratory's films and two Te-rich glasses mostly read high. It followed the changes among bulk Ge–Ga–Se glasses, but among like tellurides it did worse than assuming none. Other temperatures are unchecked, and many such glasses soften or crystallise below 600 K.", "at_300_k_w_per_m_k": 0.137, "along_x_y_and_z_at_300_k_w_per_m_k": [0.136, 0.143, 0.133], "by_temperature_w_per_m_k": {"100 K": 0.129, "150 K": 0.134, "200 K": 0.136, "250 K": 0.137, "300 K": 0.137, "400 K": 0.138, "500 K": 0.138, "600 K": 0.138}, "notes_on_the_results": {"cautions": ["Its response to a field was very uneven, or off by over 10% by the program's estimate, so it was run again without the field."]}}, "notes_on_the_results": {"remarks": ["3 of the 6 melts showed Bragg peaks at first, and ended amorphous only when cooled again, faster.", "1 of the 6 melts ended with crystallites or stacked layers, and is left out."]}, "run_times": ["r²SCAN+rVV10 relaxation, perturbation theory with a field and Allen–Feldman sums in our DFT code (97 atoms): 3,551 s on 16 vCPUs (AMD EPYC).", "r²SCAN+rVV10 relaxation, perturbation theory and Allen–Feldman sums in our DFT code (97 atoms): 2,322 s on 16 vCPUs (AMD EPYC)."]}